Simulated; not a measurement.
{"defect": "Cl in place of O", "place": "1.8 Å from the electrode's outer plane at interface 1", "stack": "amorphous Al₂O₃ between W(110) electrodes with 6.2 more O per nm²", "series": ["Cl in place of O, in a stack of amorphous Al₂O₃ between W(110) electrodes with 6.2 more O per nm², by its depth", "Impurities in place of O at interface 1, in a stack of amorphous Al₂O₃ between W(110) electrodes with 6.2 more O per nm², by the element", "Cl in place of O at the interface, for amorphous Al₂O₃ between electrodes, by the electrode"], "model": "The clean cell has 259 atoms and an area of 114 Å², with sides of 10.4 and 11.0 Å. It repeats the electrode and the oxide with no vacuum, so it's a shorted capacitor with two interfaces, whose outer planes of metal are 19.1 Å apart. The electrode is 5 atomic planes of bcc W(110). It has r²SCAN's lattice. The oxide has 7 O atoms beyond its formula for each interface. So thin a glass lies partly in layers along the electrodes. The learned potential PET-MAD melted the oxide and cooled it over 19 ps to its bulk's density, with springs that kept the electrode whole and the layers from mixing. r²SCAN took the lowest of 3 such stacks, tried 14 local disturbances on it (none of the last round lowered it by over 0.06 eV), and relaxed its atoms and period. It is one model, and a real interface has many structures. A barrier comes from a straight line through the oxide's inner potentials, extended towards the metal, though in a glass they can bend. ", "method": "Plane-wave PAW DFT, with waves that fade out about a cutoff of 510 eV and end at 561, a shifted 2×2×1 k-mesh and 0.2 eV of Gaussian smearing, extrapolated to none. The meta-GGA r²SCAN relaxed all the atoms. The screened hybrid HSE06, the meta-GGA LAK and the GGA PBEsol are single points on its structures. Each functional's last run had a search for lower electronic states, and a free spin unless a note says otherwise. A hybrid gives the oxide the widest gap of these, and is the least suited to the metal. The learned potential PET-MAD relaxed 15 starts at this site. r²SCAN relaxed 3 of the resulting forms. Before r²SCAN's lowest form was chosen, another learned potential relaxed 64 distortions of the best so far, and r²SCAN relaxed 3 of the new forms that it gave. The lattice is the clean stack's. Every formation energy includes r²SCAN's step to a 4×4×1 mesh, which is +0.13 eV. The oxide's band edges are its bulk's in the same functional, lined up by the potential at its inner atoms. A glass's lie in the tails of its bands. The cell is neutral, so any charge on the defect comes from the electrodes, whose Fermi level sets it. Every value is for this cell's 8.8 × 10¹³ defects per cm², with no correction to a lone defect. Inside the oxide that density favours smaller charges, lowers a positive defect's levels and raises a negative one's. No value has vibrations or temperature.", "known_errors": "Against 10 measured barriers for electrons, in stacks with stoichiometric interfaces, HSE06 was 1.34 eV off on average (42% of their size), mostly too low. That failed our check, as it did no better between like cases than predicting no change. Against 8 measured barriers for electrons, in stacks with oxidised interfaces, HSE06 was 0.80 eV off on average (25% of their size), mostly too low. That failed our check, as it did no better between like cases than predicting no change. A defect's shift of the barrier had the measured sign in 9 of 9 cases in HSE06, as a median over sites, though 7 of those medians were under 0.1 eV. No formation energy or size of a shift was checked. Where this model's barriers differ from a real gate's, a defect inside the oxide can take another charge there, and its energy differs by about its charge times that. In r²SCAN, doubling the cell's area (at one k-point) lowered the formation energies of charged defects inside the oxide by 0.07 to 0.21 eV in HfO₂ (four cases, averaging 3.5% of their mean size) and by 0.4 to 0.5 eV in SiO₂ (three, 23%). It moved two in amorphous Al₂O₃ by −0.1 and +0.7 eV, the second of which had rebuilt the small cell's glass, and two at an interface by up to 0.06 eV. A harder search, from other random starts, agreed within 0.02 eV in 22 of 23 sampled cases, and lowered one O vacancy in a glass by 1.4 eV (23%). Both used only PET-MAD. Further starts from another learned potential lowered 5 of 50 cases by over 0.1 eV, by a median of 0.4 eV (19%) and up to 4.8, and the method says whether this case had those. No search annealed, so a lower form can still be missed, above all in a glass.", "notes": ["In r²SCAN the bonding also changed over 5 Å from the defect (Al108–O123, O132–Al197, O175–Al193 and Al192–O231), which is particular to this model, and the bands' shifts include that dipole. Atoms there moved by up to 1.0 Å, so in another cell the energy could differ by half an eV or more.", "The barrier's shift is this form's, and not the defect's in general. In r²SCAN another form, in which no atom has left its site, is 1.49 eV higher, and at this cell's density shifts it by −0.12 eV instead of +0.78.", "In HSE06, LAK and r²SCAN the program warned that some Bader basins are unstable, as they can be in a metal, so those atoms' charges are less sure."], "conventions": "A formation energy exchanges atoms with Cl₂ molecules and O₂ molecules. Edges and peaks count from the Fermi level, and the near atoms' places from the defect, with z rising through the oxide from interface 1 to 2. The barrier runs from the Fermi level to the oxide's conduction edge. The bands' shift fades towards a far electrode because the two are shorted. The barrier's shift follows that of the bands back to the nearer interface, and a positive one raises the electrode's effective work function. A peak is one in the density of Kohn–Sham states on the oxide's atoms near the defect, between −5 and +2.8 eV, and isn't a charge transition level. An orbital of both spins that lay wholly on those atoms would count as two states.", "the_site_in_the_clean_stack_in_r²SCAN": [{"atom": "O244", "bonds_angstrom": ["Al 1.79", "W 2.12", "W 2.12", "W 2.22"], "bader_charge": -1.43}], "electron_barrier_of_the_clean_interface_eV": {"HSE06": 1.41, "LAK": 1.11, "r²SCAN": 1.11, "PBEsol": 0.68}, "agreement_of_the_functionals": {"formation_energy": "the same sign in all, with a spread of 0.66 eV, or 19% of its mean size", "shift_of_the_barrier": "the same sign in all, with a spread of 0.13 eV, or 16% of its mean size"}, "relaxed_structure": {"r²SCAN": {"bonds_angstrom": {"Cl260": {"W79": 2.37, "W80": 2.41, "Al150": 2.55}}, "new_bonds_between_host_atoms_angstrom": {"W72–Al141": 2.8, "W72–O248": 2.37, "W79–O246": 2.15, "Al90–O210": 2.0, "O101–Al165": 1.85, "O101–Al201": 1.82, "Al126–O228": 1.86, "O191–Al196": 1.99}, "broken_bonds_angstrom": {"W78–O101": 3.45, "W80–O101": 3.41, "Al108–O123": 3.54, "Al127–O191": 3.12, "O132–Al197": 2.36, "Al150–O210": 2.64, "Al165–O228": 3.14, "O175–Al193": 2.64, "Al192–O231": 2.46}, "largest_move_of_a_host_atom_angstrom": {"within 5 Å": 1.52, "beyond": 1.0}, "near_atoms_angstrom": {"Cl260": [0.0, 0.0, 0.0], "W79": [-0.35, 1.34, -1.93], "W80": [-0.11, -1.45, -1.92], "Al150": [-1.22, -0.45, 2.19], "O237": [0.25, -1.47, 2.16], "O210": [0.82, 1.22, 2.22], "Al91": [0.87, 2.55, 1.03], "O121": [-2.28, 0.94, 1.59], "O247": [-0.53, -2.88, -0.35], "O101": [2.27, -1.84, 0.5], "O208": [2.43, 1.79, 0.02], "O246": [0.48, 2.9, -0.7], "Al165": [0.75, -2.79, 0.96], "W78": [2.47, 0.6, -1.93], "Al93": [1.68, -0.27, 2.73], "Al141": [-2.09, 2.49, 0.79], "W76": [-2.67, -0.79, -2.0]}}}, "other_minima_without_the_electronic_search": {"r²SCAN": [{"eV_higher": 0.15, "bonded_to": "three W and one Al"}, {"eV_higher": 0.33, "bonded_to": "three W and one Al"}, {"eV_higher": 1.27, "bonded_to": "three Al and one W"}, {"eV_higher": 1.49, "bonded_to": "three W and one Al"}, {"eV_higher": 1.67, "bonded_to": "three W and one Al"}]}, "electrons": {"HSE06": {"oxide_edges_nearest_the_defect_in_the_clean_stack_eV": {"valence": -4.03, "conduction": 1.41}, "those_edges_as_the_layer_of_defects_shifts_them_eV": {"valence": -3.53, "conduction": 1.91}, "peaks_that_it_adds_in_that_gap": "none found", "bader_electrons_gained_by_the_electrode": 0.68, "bader_charges": {"Cl260": -0.72, "W79": 0.4, "W80": 0.4, "Al150": 2.57}, "their_changes_from_the_clean_stack": {"W79": 0.13, "W80": -0.13, "Al150": -0.01}, "spin_on_the_near_atoms_muB": 0.0, "shift_of_the_oxide's_bands_eV_by_distance_from_that_interface": {"4 Å": 0.51, "7 Å": 0.67, "10 Å": 0.48, "13 Å": 0.33, "15 Å": 0.14}}, "LAK": {"oxide_edges_nearest_the_defect_in_the_clean_stack_eV": {"valence": -3.38, "conduction": 1.11}, "those_edges_as_the_layer_of_defects_shifts_them_eV": {"valence": -2.87, "conduction": 1.61}, "peaks_that_it_adds_in_that_gap": "none found", "bader_electrons_gained_by_the_electrode": 0.69, "bader_charges": {"Cl260": -0.76, "W79": 0.4, "W80": 0.41, "Al150": 2.59}, "their_changes_from_the_clean_stack": {"W79": 0.14, "W80": -0.13, "Al150": -0.01}, "spin_on_the_near_atoms_muB": 0.0, "shift_of_the_oxide's_bands_eV_by_distance_from_that_interface": {"4 Å": 0.52, "7 Å": 0.64, "10 Å": 0.48, "13 Å": 0.34, "15 Å": 0.14}}, "r²SCAN": {"oxide_edges_nearest_the_defect_in_the_clean_stack_eV": {"valence": -3.26, "conduction": 1.11}, "those_edges_as_the_layer_of_defects_shifts_them_eV": {"valence": -2.79, "conduction": 1.58}, "peaks_that_it_adds_in_that_gap": "none found", "bader_electrons_gained_by_the_electrode": 0.66, "bader_charges": {"Cl260": -0.72, "W79": 0.39, "W80": 0.4, "Al150": 2.58}, "their_changes_from_the_clean_stack": {"W79": 0.14, "W80": -0.13, "Al150": -0.01}, "spin_on_the_near_atoms_muB": 0.0, "shift_of_the_oxide's_bands_eV_by_distance_from_that_interface": {"4 Å": 0.48, "7 Å": 0.63, "10 Å": 0.46, "13 Å": 0.32, "15 Å": 0.13}}, "PBEsol": {"oxide_edges_nearest_the_defect_in_the_clean_stack_eV": {"valence": -2.94, "conduction": 0.68}, "those_edges_as_the_layer_of_defects_shifts_them_eV": {"valence": -2.51, "conduction": 1.1}, "peaks_that_it_adds_in_that_gap": "none found", "bader_electrons_gained_by_the_electrode": 0.6, "bader_charges": {"Cl260": -0.69, "W79": 0.39, "W80": 0.38, "Al150": 2.52}, "their_changes_from_the_clean_stack": {"W79": 0.14, "W80": -0.12, "Al150": -0.01}, "spin_on_the_near_atoms_muB": 0.0, "shift_of_the_oxide's_bands_eV_by_distance_from_that_interface": {"4 Å": 0.44, "7 Å": 0.58, "10 Å": 0.42, "13 Å": 0.28, "15 Å": 0.12}}}, "run_times": ["search of the defect's forms with the learned potential PET-MAD (259 atoms): 136 s on 16 vCPUs (Intel Xeon).", "relaxation with r²SCAN, 7 runs (259 atoms): 66 to 644 s each on 16 vCPUs (AMD EPYC, AMD EPYC 9755, Intel Xeon 6975P-C).", "single point with r²SCAN, 2 runs (259 atoms): 133 to 381 s each on 32 vCPUs (AMD EPYC).", "relaxations with a learned potential, and not DFT (259 atoms): 17 s on one shared H100.", "single point with r²SCAN, 2 runs (259 atoms): 15 to 38 s each on one H100.", "relaxation with r²SCAN (259 atoms): 21 s on one H100.", "single point with HSE06 (259 atoms): 115 s on one H200.", "single point with HSE06 (259 atoms): 159 s on one H100.", "single point with LAK (259 atoms): 511 s on 32 vCPUs (AMD EPYC).", "single point with LAK (259 atoms): 50 s on one H100.", "single point with PBEsol (259 atoms): 203 s on 32 vCPUs (AMD EPYC).", "single point with PBEsol (259 atoms): 27 s on one H100."]}